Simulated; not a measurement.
{"title": "Oxidant's insertion, on α-cristobalite SiO₂(101) with 4.9 single silanols per nm²: first GeMe₄ binds at O–H and loses Me as CH₄; and in this step O₃ enters the grafted atom's bond to Me", "sort": "oxidant's insertion", "process": "Steps of this sort occur in a co-reactant's half-cycle of atomic layer deposition. These molecules and this surface are one of many combinations that were calculated for comparison, and need not be a working process.", "equation": "O–GeMe₃* + O₃ → O–GeMe₂(OOOMe)*", "notation": "A star marks what is bound to the surface. The atoms before a grafted atom count the surface's hydrogens that its ligands have taken, and it may be bonded to more. Me is methyl.", "surface": "α-cristobalite SiO₂(101) with 4.9 single silanols per nm², carrying the product of O–H* + GeMe₄ → O–GeMe₃* + CH₄. Its Ge atom is bonded to one O of the face's own", "molecules": ["GeMe₄, tetramethylgermane", "O₃, ozone"], "series": [{"series": "on α-cristobalite SiO₂(101) with 4.9 single silanols per nm²: first MMe₄ binds at O–H and loses Me as CH₄; and in this step O₃ enters the grafted atom's bond to Me", "what_changes": "the central atom M", "here": "Ge"}], "method": {"slab": "The slab was cut from the bulk crystal, with two sheets of tetrahedra. Its lowest layers are held at the bulk's places, and their cut bonds are capped with H. Its top was annealed with the learned potential PET-MAD-S 1.6, and r²SCAN+rVV10 then chose among several forms. The cell has r²SCAN+rVV10's own lattice constants. For this record DFT relaxed all but the 40 held atoms of the slab's 124 (GeSi₃₂C₃H₂₄O₆₄), in a periodic cell of 12.86 by 12.86 Å at 99° (1.63 nm²) that is 27.5 Å high.", "dft": "Plane-wave PAW DFT in our DFT code, with a cutoff of 540 eV (around which the plane waves fade out), the Γ point alone, Gaussian smearing of 0.01 eV and a dipole correction. Each gas is one molecule in a box, at the same cutoff. Structures were converged on r²SCAN+rVV10's own forces, to 0.03 eV/Å unless a doubt says otherwise, by our optimiser, in which a learned potential only chooses the next point. Each energy is then a single point with a search for lower electronic states, magnetic ones included. The values in HSE06-D3(BJ), rev-vdW-DF2 and RPBE are such single points on r²SCAN+rVV10's structures, and not those methods' own minima or saddles. RPBE has no dispersion term, so can put a state that dispersion binds, as it does a large adsorbed molecule, far too high.", "search": "Paths were searched with the potential PET-MAD (PET-MAD-S 1.6, learned from r²SCAN without spin), with D3(BJ) added. From 3 choices of reacting atoms it relaxed 160 poses with the bonds half made, tried to climb from 32 of them to saddles, and drove the bonds from 52 other starts, and found 0 paths. A second learned potential made 144 further searches for saddles and relaxed 200 poses of the adsorbed gas. The path that is given began as the second potential's proposal. 3 of the lowest paths were then tried in DFT. The record gives one that runs downhill from the gas if there is one, and otherwise the lowest, preferring those without side reactions. Each saddle has a negative curvature in DFT, and was followed down on both sides. A lower path, or another reaction altogether, may exist. Any barrier between the gas and the path's start wasn't searched for in DFT.", "clusters": "A value “on a cluster” is the slab's in HSE06-D3(BJ), plus the named method's less HSE06-D3(BJ)'s on C3H10GeO4, which is cut from each structure around the reacting atoms, with H on its 1 cut bonds. A gas is its own cluster. Those runs are our DFT code's, all-electron and scalar-relativistic, with the functionals in x2c-TZVPPall with added diffuse functions, and with no counterpoise correction. CCSD(T) is on restricted Hartree–Fock orbitals, with a frozen core and frozen natural orbitals, in x2c-TZVPPall, and MP2 adds the step to x2c-QZVPPall with diffuse functions, without extrapolating. Whatever the cluster leaves out, such as most of a molecule's binding by dispersion, stays the hybrid's.", "zero_point_terms": "They are harmonic, from the vibrations of 17 atoms at and around the reacting bonds, with all the others held. Each is for r²SCAN+rVV10's own states, and needn't suit a method whose value is between others."}, "known_errors": ["This sort of step hasn't been checked against measurements. Where 17 of our saddles' energies from the gas were set against experiments, mostly for small molecules on silicon and metals, r²SCAN+rVV10 was off by 0.38 eV on average (70% of their mean size), and too low in 16. On the same structures the error was 0.30 eV (55%) in rev-vdW-DF2, 0.28 eV (51%) in RPBE.", "In 97 random steps of this kind, searched with one potential, a second search with twice the tries found a path more than 0.1 eV lower, or one with no barrier, in 16, where barriers averaged 0.9 eV. Three slower ones hadn't ended, and neither search can find a mechanism that wasn't among its routes.", "On our structures, mostly of non-metals, VASP's single points repeated 133 of r²SCAN+rVV10's barriers to 0.008 eV on average (1% of their mean size), and 159 reaction energies to 0.012 eV (1%). A finer k-mesh moved such values by under 0.01 eV on average (under 1%), and by 0.17 eV at most.", "Energies are electronic ones, extrapolated to no smearing, with no zero-point, thermal or entropy terms and no spin–orbit coupling. They hold for this slab and coverage, and the slab's size wasn't varied for this case."], "doubts": ["Ozone is partly a diradical, which one determinant describes poorly, so its barriers are less sure than the others'."], "reacting_bonds": {"site_and_mechanism": "with an end oxygen going to each atom", "bonds_to_form": ["Ge112–O125", "C121–O127"], "bonds_to_break": ["Ge112–C121"]}, "outcome": "Two saddles were found on the path.", "values": [{"quantity": "barrier", "definition": "The energy of saddle 1 less that of the path's start. It's the path's largest rise from a minimum to a later saddle.", "eV": {"r²SCAN+rVV10": 0.85, "CCSD(T) on a cluster": null, "HSE06-D3(BJ)": 1.14, "rev-vdW-DF2": 0.95, "RPBE": 1.18, "ωB97M-V on a cluster": null}, "agreement": "The slab's 3 methods with dispersion span 0.29 eV, or 34% of r²SCAN+rVV10's value.", "zero_point_term_to_add_eV": {"r²SCAN+rVV10": -0.01}}, {"quantity": "saddle's energy from the gas", "definition": "The energy of saddle 1 less that of the reactants apart. It's negative where the saddle lies below the gas's level.", "eV": {"r²SCAN+rVV10": 0.57, "CCSD(T) on a cluster": null, "HSE06-D3(BJ)": 0.96, "rev-vdW-DF2": 0.72, "RPBE": 1.3, "ωB97M-V on a cluster": null}, "agreement": "The slab's 3 methods with dispersion agree on the sign, and span 0.39 eV, or 68% of r²SCAN+rVV10's value. RPBE, without dispersion, has the same sign as r²SCAN+rVV10.", "zero_point_term_to_add_eV": {"r²SCAN+rVV10": 0.01}}, {"quantity": "reverse barrier", "definition": "The energy of saddle 1 less that of the path's end. It's the largest such rise on the way back from the path's end.", "eV": {"r²SCAN+rVV10": 3.1, "CCSD(T) on a cluster": null, "HSE06-D3(BJ)": 3.38, "rev-vdW-DF2": 2.95, "RPBE": 2.82, "ωB97M-V on a cluster": null}, "agreement": "The slab's 3 methods with dispersion span 0.43 eV, or 14% of r²SCAN+rVV10's value.", "zero_point_term_to_add_eV": {"r²SCAN+rVV10": -0.15}}, {"quantity": "largest rise", "definition": "Each method's own largest rise from one state to a later one, between the reactants and the products, among the states that it calculated. In r²SCAN+rVV10 it's from the path's start to saddle 1.", "eV": {"r²SCAN+rVV10": 0.85, "CCSD(T) on a cluster": null, "HSE06-D3(BJ)": 1.14, "rev-vdW-DF2": 0.95, "RPBE": 1.3, "ωB97M-V on a cluster": null}, "agreement": "The slab's 3 methods with dispersion span 0.29 eV, or 34% of r²SCAN+rVV10's value.", "zero_point_term_to_add_eV": {"r²SCAN+rVV10": -0.01}}, {"quantity": "adsorption energy", "definition": "The energy of the path's start less that of the reactants apart. It's negative where the gas binds, before it reacts. Only places near the reacting sites were searched.", "eV": {"r²SCAN+rVV10": -0.28, "CCSD(T) on a cluster": null, "HSE06-D3(BJ)": -0.19, "rev-vdW-DF2": -0.23, "RPBE": 0.12, "ωB97M-V on a cluster": null}, "agreement": "The slab's 3 methods with dispersion agree on the sign, and span 0.09 eV, or 32% of r²SCAN+rVV10's value. RPBE, without dispersion, has the opposite sign to r²SCAN+rVV10.", "zero_point_term_to_add_eV": {"r²SCAN+rVV10": 0.02}}, {"quantity": "reaction energy", "definition": "The energy of the path's end less that of the reactants apart. It's negative where the step releases energy. The product is the minimum in which this path ends, and may not be the lowest.", "eV": {"r²SCAN+rVV10": -2.53, "CCSD(T) on a cluster": null, "HSE06-D3(BJ)": -2.42, "rev-vdW-DF2": -2.24, "RPBE": -1.52, "ωB97M-V on a cluster": null}, "agreement": "The slab's 3 methods with dispersion agree on the sign, and span 0.29 eV, or 11% of r²SCAN+rVV10's value. RPBE, without dispersion, has the same sign as r²SCAN+rVV10.", "zero_point_term_to_add_eV": {"r²SCAN+rVV10": 0.16}}, {"quantity": "reaction energy to the lowest product found", "definition": "The same equation's energy, to the lowest product of a separate search over sites and conformers, which a learned potential proposed and DFT relaxed. No path to that product was calculated. This case's series take this value. Its route or site, before it relaxed: with an end oxygen going to each atom. In it Ge112 is bonded to O98, O125, C113 and C117; C121 is bonded to H122, H124, H123 and O127; O125 is bonded to O126 and Ge112; O127 is bonded to C121 and O126.", "eV": {"r²SCAN+rVV10": -2.86, "HSE06-D3(BJ)": -2.79, "rev-vdW-DF2": -2.59, "RPBE": -1.92}, "agreement": "The slab's 3 methods with dispersion agree on the sign, and span 0.27 eV, or 9% of r²SCAN+rVV10's value. RPBE, without dispersion, has the same sign as r²SCAN+rVV10."}], "rate_constants": {"about": "log₁₀ of rates in s⁻¹ over one saddle at one site, by harmonic transition-state theory. Each takes its method's energies, and r²SCAN+rVV10's quantum vibrations of the atoms that the zero-point terms cover, with those under 50 cm⁻¹ raised to that. The spread is that of the methods with dispersion. It isn't the whole error, since tunnelling, other paths, anharmonic motion and the other atoms' entropy are left out. None is given where a barrier is too low for the theory, or from a molecule that the method binds by under 3kT. They haven't been checked against measurements, and aren't rates of growth or etching.", "tables": [{"of": "From the gas over saddle 1. It's for a free site and an ideal gas at 1 Torr, and holds while adsorbed molecules mostly desorb again. None is given where they would mostly fill the site.", "rates": [{"celsius": 100, "log10_per_second": {"r²SCAN+rVV10": -6.8, "HSE06-D3(BJ)": -12.0, "rev-vdW-DF2": -8.7, "RPBE": -16.6}, "spread_in_decades": 5.2}, {"celsius": 200, "log10_per_second": {"r²SCAN+rVV10": -5.0, "HSE06-D3(BJ)": -9.1, "rev-vdW-DF2": -6.5, "RPBE": -12.7}, "spread_in_decades": 4.1}, {"celsius": 300, "log10_per_second": {"r²SCAN+rVV10": -3.8, "HSE06-D3(BJ)": -7.2, "rev-vdW-DF2": -5.1, "RPBE": -10.2}, "spread_in_decades": 3.4}, {"celsius": 400, "log10_per_second": {"r²SCAN+rVV10": -2.9, "HSE06-D3(BJ)": -5.8, "rev-vdW-DF2": -4.0, "RPBE": -8.4}, "spread_in_decades": 2.9}]}, {"of": "From the path's start over saddle 1. The molecule can desorb instead, so this doesn't rank gases by how readily they react.", "rates": [{"celsius": 100, "log10_per_second": {"r²SCAN+rVV10": -0.2, "HSE06-D3(BJ)": -4.1, "rev-vdW-DF2": -1.5, "RPBE": null}, "spread_in_decades": 3.9}, {"celsius": 200, "log10_per_second": {"r²SCAN+rVV10": 2.2, "HSE06-D3(BJ)": -0.9, "rev-vdW-DF2": 1.2, "RPBE": null}, "spread_in_decades": 3.1}, {"celsius": 300, "log10_per_second": {"r²SCAN+rVV10": 3.7, "HSE06-D3(BJ)": 1.2, "rev-vdW-DF2": 2.9, "RPBE": null}, "spread_in_decades": 2.5}, {"celsius": 400, "log10_per_second": {"r²SCAN+rVV10": 4.9, "HSE06-D3(BJ)": null, "rev-vdW-DF2": 4.2, "RPBE": null}}]}, {"of": "Backwards from the path's end over saddle 1.", "rates": [{"celsius": 100, "log10_per_second": {"r²SCAN+rVV10": -26.8, "HSE06-D3(BJ)": -30.5, "rev-vdW-DF2": -24.8, "RPBE": -23.0}, "spread_in_decades": 5.7}, {"celsius": 200, "log10_per_second": {"r²SCAN+rVV10": -18.2, "HSE06-D3(BJ)": -21.2, "rev-vdW-DF2": -16.6, "RPBE": -15.2}, "spread_in_decades": 4.6}, {"celsius": 300, "log10_per_second": {"r²SCAN+rVV10": -12.6, "HSE06-D3(BJ)": -15.0, "rev-vdW-DF2": -11.3, "RPBE": -10.1}, "spread_in_decades": 3.7}, {"celsius": 400, "log10_per_second": {"r²SCAN+rVV10": -8.6, "HSE06-D3(BJ)": -10.7, "rev-vdW-DF2": -7.5, "RPBE": -6.5}, "spread_in_decades": 3.2}]}]}, "notes": ["Where two minima follow each other on the path, the saddle between them wasn't located. They can differ in conformation or in bonding.", "CCSD(T) on a cluster gave no energy for the arriving gas, the path's start, saddle 1, intermediate 2 and saddle 2. A closed shell or a doublet on the cluster can't stand for the slab's spin.", "RPBE's values are less sure, since the program warned of intermediate 2 and saddle 2 (changed order).", "ωB97M-V on a cluster gave no energy for the arriving gas, the path's start, saddle 1, intermediate 2 and saddle 2. A closed shell or a doublet on the cluster can't stand for the slab's spin."], "states": {"about": "All of these are r²SCAN+rVV10's, unless a key names another method. An atom's number is its place in the cell, and a bonded neighbour is any atom within about 1.3 times the sum of the covalent radii, which at a saddle can be a mere contact. Energies count from the surface before the step, with any arriving gas far away. An imaginary wavenumber is from DFT's curvature along a direction that the optimiser's model gave, so its size is a lower limit. Atoms' moments are Hirshfeld's. A slab's gap and edges are those of the whole thin slab at its k-points, surface states and underside included, so they aren't the material's own. Where a molecule has no bound empty level, its LUMO is a state of its box. The dipole is the whole cell's, and is positive where its positive end is on top.", "in_order": [{"state": "the surface before the step", "is": "a minimum", "lengths_Å": {"Ge112–C121": 1.94}, "bonded_neighbours_Å": {"Ge112": "O98 1.83, C121 1.94, C113 1.94, C117 1.94", "C121": "H123 1.09, H122 1.09, H124 1.09, Ge112 1.94"}, "bader_charges_e": {"Ge112": 1.8, "C121": -0.42}, "gap_eV": {"r²SCAN+rVV10": 6.01, "HSE06-D3(BJ)": 6.83}, "band_edges_from_the_vacuum_eV": {"r²SCAN+rVV10": {"highest_filled": -7.25, "lowest_empty": -1.24}, "HSE06-D3(BJ)": {"highest_filled": -7.9, "lowest_empty": -1.07}}, "dipole_e_Å": 0.24}, {"state": "the arriving gas", "is": "a molecule of O₃", "bonded_neighbours_Å": {"O125": "O126 1.27", "O127": "O126 1.27"}, "bader_charges_e": {"O125": -0.1, "O127": -0.1}, "moments_muB": {"molecule": 0.0, "O125": 0.34, "O127": -0.34}, "homo_lumo_gap_eV": {"r²SCAN+rVV10": 2.37, "HSE06-D3(BJ)": 4.42}}, {"state": "the path's start", "is": "a minimum", "energy_eV": -0.28, "lengths_Å": {"Ge112–O125": 4.26, "C121–O127": 3.41, "Ge112–C121": 1.94}, "bonded_neighbours_Å": {"Ge112": "O98 1.82, C117 1.93, C113 1.94, C121 1.94", "C121": "H124 1.09, H123 1.09, H122 1.09, Ge112 1.94", "O125": "O126 1.26", "O127": "O126 1.27"}, "bader_charges_e": {"Ge112": 1.8, "C121": -0.41, "O125": -0.09, "O127": -0.15, "sum over the atoms from the gas": -0.02}, "moments_muB": {"cell": 0.0, "O125": 0.29, "O127": -0.28}, "gap_eV": {"r²SCAN+rVV10": 1.02, "HSE06-D3(BJ)": 2.6}, "dipole_e_Å": 0.36}, {"state": "saddle 1", "is": "a saddle", "energy_eV": 0.57, "lengths_Å": {"Ge112–O125": 2.09, "C121–O127": 3.17, "Ge112–C121": 2.29}, "angles_deg": {"C121–Ge112–O125": 69, "Ge112–C121–O127": 66}, "imaginary_wavenumber_per_cm": 179, "bonded_neighbours_Å": {"Ge112": "O98 1.84, O125 2.09, C113 1.93, C117 1.94, C121 2.29", "C121": "H122 1.08, H124 1.08, H123 1.08, Ge112 2.29", "O125": "O126 1.38, Ge112 2.09", "O127": "O126 1.29"}, "bader_charges_e": {"Ge112": 1.83, "C121": -0.19, "O125": -0.42, "O127": -0.25, "sum over the atoms from the gas": -0.56}, "moments_muB": {"cell": 0.0, "O127": -0.41, "C121": 0.4, "O126": -0.3}, "gap_eV": {"r²SCAN+rVV10": 1.6, "HSE06-D3(BJ)": 2.69}, "dipole_e_Å": 0.2}, {"state": "intermediate 1", "is": "a minimum", "energy_eV": -0.25, "lengths_Å": {"Ge112–O125": 1.83, "C121–O127": 4.12, "Ge112–C121": 3.76}}, {"state": "intermediate 2", "is": "a minimum", "energy_eV": -0.34, "lengths_Å": {"Ge112–O125": 1.83, "C121–O127": 4.51, "Ge112–C121": 5.32}, "bonded_neighbours_Å": {"Ge112": "O98 1.79, O125 1.83, C117 1.92, C113 1.92", "C121": "H122 1.08, H124 1.08, H123 1.08", "O125": "O126 1.54, Ge112 1.83", "O127": "O126 1.24"}, "bader_charges_e": {"Ge112": 1.97, "C121": -0.14, "O125": -0.68, "O127": -0.14, "sum over the atoms from the gas": -0.71}, "moments_muB": {"cell": 0.0, "C121": 0.75, "O127": -0.54, "O126": -0.41}, "gap_eV": {"r²SCAN+rVV10": 2.09, "HSE06-D3(BJ)": 3.32}, "dipole_e_Å": 0.26}, {"state": "saddle 2", "is": "a saddle", "energy_eV": -0.26, "lengths_Å": {"Ge112–O125": 1.82, "C121–O127": 2.86, "Ge112–C121": 4.88}, "angles_deg": {"C121–Ge112–O125": 30, "Ge112–C121–O127": 42}, "imaginary_wavenumber_per_cm": 48, "bonded_neighbours_Å": {"Ge112": "O98 1.80, O125 1.82, C117 1.92, C113 1.92", "C121": "H122 1.08, H123 1.08, H124 1.08", "O125": "O126 1.57, Ge112 1.82", "O127": "O126 1.24"}, "bader_charges_e": {"Ge112": 1.98, "C121": -0.13, "O125": -0.7, "O127": -0.1, "sum over the atoms from the gas": -0.72}, "moments_muB": {"cell": 0.0, "C121": 0.73, "O127": -0.56, "O126": -0.39}, "gap_eV": {"r²SCAN+rVV10": 2.07, "HSE06-D3(BJ)": 3.25}, "dipole_e_Å": 0.21}, {"state": "the path's end", "is": "a minimum", "energy_eV": -2.53, "lengths_Å": {"Ge112–O125": 1.82, "C121–O127": 1.42, "Ge112–C121": 4.35}, "bonded_neighbours_Å": {"Ge112": "O98 1.80, O125 1.82, C113 1.92, C117 1.93", "C121": "H123 1.09, H124 1.09, H122 1.09, O127 1.42", "O125": "O126 1.45, Ge112 1.82", "O127": "C121 1.42, O126 1.43"}, "bader_charges_e": {"Ge112": 1.98, "C121": 0.51, "O125": -0.65, "O127": -0.56, "sum over the atoms from the gas": -1.28}, "gap_eV": {"r²SCAN+rVV10": 4.94, "HSE06-D3(BJ)": 6.14}, "dipole_e_Å": 0.06}]}, "structures": {"about": "Positions in Å of the reacting groups and the atoms that hold them, with the vacuum along +z. The slab is periodic in its plane, so two bonded atoms may be printed a cell apart. The minima and saddles are r²SCAN+rVV10's.", "the path's start": "O98 1.29 11.40 13.80; Ge112 1.20 10.78 15.51; C113 2.11 9.07 15.59; C117 2.07 12.18 16.51; C121 -0.71 10.62 15.86; H122 -0.88 10.30 16.89; H123 -1.14 9.88 15.18; H124 -1.21 11.57 15.70; O125 -0.47 7.03 16.67; O126 -1.68 7.02 16.32; O127 -1.95 7.52 15.17", "saddle 1": "O98 1.27 11.25 13.88; Ge112 0.92 10.59 15.56; C113 1.71 8.83 15.49; C117 1.83 11.83 16.74; C121 -1.00 11.82 15.37; H122 -1.30 12.14 16.36; H123 -1.71 11.18 14.86; H124 -0.50 12.55 14.76; O125 -0.50 9.95 16.94; O126 -1.59 9.22 16.52; O127 -1.45 8.68 15.36", "saddle 2": "O98 1.27 11.37 13.84; Ge112 1.70 10.94 15.53; C113 2.38 9.15 15.60; C117 2.59 12.47 16.29; C121 -3.05 12.04 15.64; H122 -3.71 12.08 16.49; H123 -3.43 11.70 14.69; H124 -1.99 12.20 15.77; O125 0.13 11.01 16.43; O126 -0.66 9.67 16.24; O127 -1.43 9.71 15.27", "the path's end": "O98 1.31 11.46 13.81; Ge112 1.79 11.10 15.51; C113 2.35 9.27 15.64; C117 2.80 12.60 16.17; C121 -2.55 11.35 15.79; H122 -3.08 10.77 16.54; H123 -3.22 11.60 14.96; H124 -2.13 12.26 16.22; O125 0.26 11.32 16.47; O126 -0.61 10.19 16.22; O127 -1.52 10.56 15.19"}, "run_times": ["search for the lowest product with the learned potential PET-MAD and D3(BJ), 2 runs (127 to 129 atoms): 440 to 777 s each on 16 vCPUs (AMD EPYC, Intel Xeon).", "first guesses at the step's saddles with the learned potential PET-MAD and D3(BJ), 2 runs (127 to 129 atoms): 342 to 404 s each on 16 vCPUs (Intel Xeon).", "relaxations with a learned potential, and not DFT, 3 runs (124 to 127 atoms): 7 to 65 s each on one shared H100.", "checks of the proposed structures with the learned potential PET-MAD and D3(BJ), 3 runs (127 to 129 atoms): 34 to 186 s each on 8 vCPUs (AMD EPYC, Intel Xeon).", "r²SCAN+rVV10 relaxation in our DFT code, with the learned potential PET-MAD choosing the steps, 14 runs (112 to 127 atoms): 32 to 588 s each on 16 vCPUs (AMD EPYC, Intel Xeon).", "r²SCAN+rVV10 single point in our DFT code, with a search for lower electronic states, 20 runs (112 to 127 atoms): 43 to 414 s each on 16 vCPUs (AMD EPYC, AMD EPYC 9755, Intel Xeon, Intel Xeon 6975P-C, Intel Xeon Platinum 8488C).", "r²SCAN+rVV10 relaxation of a molecule in our DFT code, with the learned potential PET-MAD choosing the steps, 3 runs (3 to 17 atoms): 18 to 55 s each on 8 vCPUs (AMD EPYC, Intel Xeon).", "r²SCAN+rVV10 single point of a molecule in our DFT code, with a search for lower electronic states, 3 runs (3 to 17 atoms): 31 to 55 s each on 8 vCPUs (AMD EPYC, AMD EPYC 9755).", "search for the step's paths with the learned potential PET-MAD and D3(BJ) (127 atoms): 12,337 s on 16 vCPUs (Intel Xeon).", "searches for saddles and their ends with a learned potential, and not DFT, 3 runs (127 atoms): 26 to 211 s each on one shared H100.", "turning groups about their bonds, with no energies: 2 s on 4 vCPUs (Intel Xeon).", "r²SCAN+rVV10 search for saddles and their ends in our DFT code, with the learned potential PET-MAD choosing the steps (127 atoms): 6,448 s on 16 vCPUs (AMD EPYC).", "rev-vdW-DF2 single point in our DFT code, with a search for lower electronic states, 2 runs (124 to 127 atoms): 90 to 175 s each on 16 vCPUs (Intel Xeon).", "RPBE single point in our DFT code, with a search for lower electronic states, 2 runs (124 to 127 atoms): 41 to 85 s each on 16 vCPUs (Intel Xeon).", "HSE06-D3(BJ) single point in our DFT code, with a search for lower electronic states, 2 runs (124 to 127 atoms): 14 s each on one H100.", "ωB97M-V single point in our DFT code, with a search for lower electronic states (127 atoms): 34 s on one H100.", "rev-vdW-DF2 single point of a molecule in our DFT code, with a search for lower electronic states (3 atoms): 19 s on 8 vCPUs (AMD EPYC).", "RPBE single point of a molecule in our DFT code, with a search for lower electronic states (3 atoms): 10 s on 8 vCPUs (AMD EPYC).", "HSE06-D3(BJ) single point of a molecule in our DFT code, with a search for lower electronic states (3 atoms): 12 s on 8 vCPUs (AMD EPYC).", "rev-vdW-DF2 single points on 5 structures in our DFT code, with a search for lower electronic states (127 atoms): 862 s on 16 vCPUs (Intel Xeon).", "RPBE single points on 5 structures in our DFT code, with a search for lower electronic states (127 atoms): 1,041 s on 16 vCPUs (Intel Xeon).", "HSE06-D3(BJ) single points on 5 structures in our DFT code, with a search for lower electronic states (127 atoms): 83 s on one H100.", "r²SCAN+rVV10 force constants by finite differences in our DFT code, 6 runs (124 to 127 atoms): 1,240 to 15,406 s each on 16 vCPUs (Intel Xeon).", "r²SCAN+rVV10 force constants by finite differences in our DFT code (3 atoms): 103 s on 8 vCPUs (AMD EPYC).", "single points of a molecule or a capped cluster in HSE06-D3(BJ), ωB97M-V, r²SCAN+rVV10, in a triple-zeta basis, in our DFT code, 2 runs (15 to 18 atoms): 8 to 11 s each on 8 vCPUs (AMD EPYC).", "CCSD(T) of a molecule or a capped cluster in a triple-zeta basis, with MP2 in a quadruple-zeta one, in our DFT code (15 atoms): 34 s on 8 vCPUs (AMD EPYC).", "CCSD(T) of a molecule or a capped cluster in a triple-zeta basis, with MP2 in a quadruple-zeta one, in our DFT code (18 atoms): 118 s on 16 vCPUs (Intel Xeon Platinum 8488C)."]}